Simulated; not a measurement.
{"formula": "Al(SO4)(OH)", "space_group": "C2/c", "property": "electronic permittivity and Born charges", "method": {"name": "HSE06 perturbation theory, with the ions held, on the structure from r²SCAN", "program": "dft", "known_error": "In our tests of HSE06 on 19 crystals without moments, the electronic permittivity was typically 2% from the measured one, and at worst 35% too low, but no tested crystal was molecular or hydrogen-bonded."}, "notes": ["The indices and the reflectance, at normal incidence, hold well below the gap and above the vibrations, and the polarisability is by Clausius and Mossotti's relation. A single permittivity is a mean over directions, and the single index and the reflectance follow from the mean electronic permittivity. The principal indices are listed lowest first, and the birefringence is their spread.", "Tensors have x along a and y in the plane of a and b, and a Born tensor is that of the atom at its site's listed position, with a row for each direction of the field. An element's sites are numbered in the structure's order.", "The structure's stability wasn't tested in HSE06.", "The remaining notes are on the crystal's structure and ground state.", "The gap in r²SCAN is typically 20 to 30% too narrow, by our tests."], "values": {"electronic_permittivity": 2.55, "refractive_index": 1.6, "principal_refractive_indices": [1.581, 1.596, 1.612], "birefringence": 0.031, "reflectance_below_the_gap": 0.053, "electronic_polarisability_Å3_per_formula_unit": 6.24, "electronic_permittivity_tensor": [[2.53, 0, 0.02], [0, 2.6, 0], [0.02, 0, 2.52]], "born_charges_e": [{"site": "Al", "mean": 3.34, "tensor": [[3.46, 0.33, 0.17], [0.51, 3.31, 0.18], [0.19, -0.49, 3.25]]}, {"site": "H", "mean": 0.53, "tensor": [[0.45, 0, -0.05], [0, 0.66, 0], [-0.07, 0, 0.48]]}, {"site": "S", "mean": 3.76, "tensor": [[3.67, 0, 0.12], [0, 3.91, 0], [0.1, 0, 3.69]]}, {"site": "O1", "mean": -1.44, "tensor": [[-1.34, 0, 0.32], [0, -1.33, 0], [0.31, 0, -1.66]]}, {"site": "O2", "mean": -1.55, "tensor": [[-1.14, 0.39, 0.35], [0.39, -1.88, -0.64], [0.35, -0.74, -1.62]]}, {"site": "O3", "mean": -1.55, "tensor": [[-1.98, -0.53, -0.62], [-0.52, -1.4, -0.29], [-0.62, -0.25, -1.26]]}]}, "structure": {"cell": {"a": 7.116, "b": 7.056, "c": 7.016, "beta": 119.27}, "sites": [["Al", "4a", 0, 0, 0], ["H", "4e", 0, 0.2222, 0.25], ["S", "4e", 0, 0.6234, 0.25], ["O", "4e", 0, 0.0853, 0.25], ["O", "8f", 0.0021, 0.2562, 0.5791], ["O", "8f", 0.1881, 0.502, 0.8457]], "relaxed_in": "r²SCAN", "starting_structure": "a calculated one from the Materials Project"}, "ground_state": {"method": "r²SCAN", "program": "dft", "energy_above_hull_meV_per_atom": 0, "magnetic_order": "none"}, "run_times": {"this_property": ["HSE06 single point (16 atoms, 16 k-points): 7 s on 16 vCPUs (AMD EPYC).", "HSE06 DFPT permittivity and Born charges with their ground state (16 atoms, 16 k-points, further k-points of its own for the field's response): 30 s on 16 vCPUs (AMD EPYC).", "Together these used 9.9 vCPU-minutes."]}}